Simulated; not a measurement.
{"formula": "C9H9N3O4", "space_group": "P-1", "property": "band gap under pressure", "method": {"name": "r²SCAN+rVV10, from cells of slightly less and more volume with the shape and atoms relaxed, at 0 K", "program": "dft", "known_error": "In our tests of r²SCAN on nine mostly stiff crystals without moments, the gap's dE/d ln V was on average 1.0 eV from the measured one and its dE/dP 7 meV per GPa, though a soft crystal's error per GPa can be many times that."}, "notes": ["Its molecules, chains or layers are only weakly bound to one another, so the modulus, and any slope per GPa, is rough.", "The remaining notes are on the crystal's structure and ground state.", "In a crystal of molecules, the gap in r²SCAN+rVV10 was typically 35 to 45% narrower than by G₀W₀ in our tests."], "values": {"gap_slope_with_pressure_meV_per_GPa": -119, "gap_slope_with_log_volume_eV": 1.7, "least_direct_gap_slope_with_log_volume_eV": 1.0, "hydrostatic_bulk_modulus_GPa": 14.4}, "structure": {"cell": {"a": 6.756, "b": 7.734, "c": 10.129, "alpha": 76.08, "beta": 91.07, "gamma": 68.38}, "sites": [["C", "2i", 0.0032, 0.2459, 0.2722], ["C", "2i", 0.1164, 0.615, 0.6528], ["C", "2i", 0.1195, 0.1994, 0.0618], ["C", "2i", 0.161, 0.6595, 0.5173], ["C", "2i", 0.2646, 0.4819, 0.4918], ["C", "2i", 0.3189, 0.0411, 0.7629], ["C", "2i", 0.3446, 0.4315, 0.3672], ["C", "2i", 0.3688, 0.1365, 0.6337], ["C", "2i", 0.3846, 0.5517, 0.1382], ["H", "2i", 0.0604, 0.0849, 0.0686], ["H", "2i", 0.0945, 0.2886, 0.9574], ["H", "2i", 0.1243, 0.8001, 0.4478], ["H", "2i", 0.2889, 0.1389, 0.1009], ["H", "2i", 0.3068, 0.0962, 0.5505], ["H", "2i", 0.2783, 0.4936, 0.0992], ["H", "2i", 0.3644, 0.6913, 0.0715], ["H", "2i", 0.4502, 0.5506, 0.8495], ["H", "2i", 0.4565, 0.9144, 0.3644], ["O", "2i", -0.0013, 0.3279, 0.1404], ["O", "2i", 0.0974, 0.0748, 0.328], ["O", "2i", 0.3254, 0.5874, 0.2688], ["O", "2i", 0.4167, 0.2675, 0.3555], ["N", "2i", 0.1876, 0.4233, 0.7081], ["N", "2i", 0.2751, 0.3458, 0.6097], ["N", "2i", 0.2886, 0.9538, 0.8641]], "relaxed_in": "r²SCAN+rVV10", "starting_structure": "a measured one from the Crystallography Open Database"}, "ground_state": {"method": "r²SCAN+rVV10", "program": "dft", "energy_above_hull_meV_per_atom": 303, "band_gap_eV": 4.1, "magnetic_order": "none"}, "notes_on_the_results": {"notes": ["With 2% less and more volume (steps of 0.02 in ln V), and the shape and atoms relaxed, the pressure changes by +0.31 and −0.26 GPa, which is a bulk modulus of 14.4 GPa. Each 1% of volume changes a by 0.55%, b by 0.45% and c by 0.27%, and the angles too.", "The r²SCAN+rVV10 gap changes by −36 meV when squeezed and by +32 meV when stretched, so dE/d ln V is 1.70 eV and dE/dP is −118.6 meV per GPa.", "The least direct gap changes by −21 meV when squeezed and by +19 meV when stretched, so its dE/d ln V is 1.00 eV and its dE/dP is −69.9 meV per GPa.", "The remaining notes are on the crystal's structure and ground state.", "Its volume ends 9% smaller and its cell's c ends 9% shorter than in the measured structure from which it began. The calculation leaves out thermal and zero-point expansion."]}, "run_times": {"this_property": ["r²SCAN+rVV10 relaxation in a fixed cell, 11 runs (50 atoms, 90 k-points): from 20 s (1 step) to 2.1 min (9 steps) on 16 vCPUs, summing to 14 min.", "r²SCAN+rVV10 single point with band energies, 3 runs (50 atoms, 24 k-points, bands at 45 k-points): 13 to 20 s each on 16 vCPUs (Intel Xeon), summing to 49 s.", "Together these used 4.0 vCPU-hours."]}}